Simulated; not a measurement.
{"material": "amorphous SiO₂/largely crystalline HfO₂ with an oxide layer of 50% Ba and 50% W", "family": "dipole layers between amorphous silica and largely crystalline hafnia", "design": {"dopant": "Ba", "codopant": "W", "share": 50}, "added_cations_1e14_per_cm2": {"Ba": 3.63, "W": 3.63}, "method": "Learned potentials made this structure. NEP89 quenched the two films, and PET-MAD relaxed them, and then, with every mass set to 25 u, melted the middle of the stack at 5000 K, held it at 3200 K for 4.5 ps, cooled it to 1400 K in 9 ps and then to 100 K, and relaxed it. r²SCAN at 500 eV (PAW, Γ point, dipole correction) then relaxed it for up to 12 steps, towards 0.12 eV/Å. Atoms tagged 0 stayed where the potentials put them, and those tagged 2 moved as one body. The undoped stacks' and crystalline oxides' values were calculated beforehand in the DFT code, with the same PAW files. A threshold shift is the vacuum step of a blank, which is the same stack with a layer of HfO₂, less this stack's.", "check_against_measurements": "This method missed its check: for six elements, differences between mean shifts were 0.32 V off, where 0.25 was allowed and predicting no change gives 0.44. That supports a large change's direction, and not its size. The other quantities are unchecked. No measured shift was compared for Ba. No measured shift was compared for W.", "limits": "There is no silicon channel, gate metal or fixed charge, and the layer was put at the interface by hand. The potentials have no explicit long-range electrostatics. PET-MAD's energies favour large dipoles more than r²SCAN's do, so it probably exaggerates differences between layers. The slab's free faces can set its gap. The melt's height is fixed by an assumed volume for each oxide, which the added thickness mostly repeats.", "note": "This is one small glass. Its step scatters from glass to glass by 0.6 to 1.2 V, depending on the layer, so only the mean of many is a prediction. A state's shares are as the DFT code divides it among the atoms, and another division would give other shares.", "zero_of_the_shifts": "The blank only adds HfO₂ to HfO₂, which should shift nothing, yet its vacuum step lies 0.26 ± 0.05 V from that of the stack with no layer, for an unknown cause. So the zero of these shifts is unsure by about that much, and those from the blank were mostly more negative than the measured ones.", "threshold_shift_of_all_cells_V": {"mean": -0.804, "standard_error": 0.086, "cells": 128, "mean_from_the_stack_with_no_layer": -0.54}, "r2SCAN": {"vacuum_step_hafnia_less_silica_eV": -0.603, "slab_gap_eV": 3.454, "highest_filled_state_shares": {"O": 0.94, "Si": 0.0, "Hf": 0.06, "W": 0.0, "Ba": 0.0}, "lowest_empty_state_shares": {"O": 0.4, "Si": 0.0, "Hf": 0.08, "W": 0.51, "Ba": 0.01}, "threshold_shift_V": -1.219, "largest_force_left_eV_per_angstrom": 0.233, "dopants": {"Ba": {"effective_coordination_number": 6.08, "oxygen_bond_angstrom": 2.719, "share_of_its_oxygens_on_Si": 0.43, "share_of_its_oxygens_on_Hf": 0.33}, "W": {"effective_coordination_number": 4.34, "oxygen_bond_angstrom": 1.818, "share_of_its_oxygens_on_Si": 0.0, "share_of_its_oxygens_on_Hf": 0.53}}, "Si_O_Si_bridges": 45, "oxygens_on_one_Si": 6, "O_O_bonds": 0}, "structure_from_the_learned_potentials": {"cell_angstrom": [10.5, 10.5, 30.0], "elements": "O O Si O O O O O O Si Si Si Si O O Si O Si O O O Si Si O O Si O O Si O O O O Si O Si Si O O Si O O O O O O O O Si O O O Si O O O O Si Si Si Si O Si Si O O O O O Si O O Hf O O Hf O Hf Hf O O O Hf Hf O O Hf O Hf O Hf O O O Hf O Hf O O O O O Hf O O O O O O O O O O O O O O O O Hf O O Hf Hf O O O Hf O O Hf Hf O O O Hf O O Hf Hf O Hf Hf Hf O O O W Ba O O O O O Ba W O O O W O O O O Ba O W Ba", "tags": "110010010100100011101110111010101001111001101001011001010110000100111010212121212121211122222212111112212222111211112111111211222211222212212122111111111111111111111111", "positions_angstrom": [[0.288, 2.91, 12.767], [4.802, 6.604, 12.049], [0.344, 5.976, 6.1], [9.718, 9.804, 5.289], [4.355, 2.107, 10.171], [4.152, 6.838, 7.787], [7.251, 0.693, 5.173], [9.592, 4.748, 11.079], [0.529, 8.757, 7.408], [6.82, 10.179, 11.284], [0.458, 9.596, 8.78], [3.5, 6.407, 6.36], [5.65, 5.309, 11.528], [6.832, 5.11, 6.65], [0.654, 3.058, 7.832], [5.507, 4.121, 6.519], [8.303, 9.708, 11.838], [9.53, 8.866, 11.162], [8.073, 5.695, 9.06], [6.113, 8.684, 7.793], [1.913, 2.509, 9.952], [5.226, 3.326, 9.578], [8.555, 5.888, 10.605], [4.323, 5.068, 5.903], [0.42, 9.326, 11.943], [1.948, 9.542, 11.298], [10.074, 8.3, 20.549], [5.189, 3.599, 8.027], [0.61, 2.111, 9.137], [5.562, 2.706, 5.647], [7.162, 5.87, 11.431], [8.28, 10.356, 7.376], [6.87, 10.318, 9.677], [6.818, 10.139, 8.06], [4.544, 0.043, 5.257], [2.976, 2.082, 11.102], [4.678, 4.859, 17.472], [5.742, 9.11, 11.84], [9.614, 9.331, 9.62], [5.759, 1.071, 5.81], [3.595, 9.379, 7.407], [5.92, 3.908, 12.448], [6.748, 2.999, 10.128], [9.48, 6.137, 7.03], [2.521, 0.531, 11.505], [8.721, 3.647, 7.381], [3.735, 7.748, 5.398], [1.713, 9.177, 9.732], [0.486, 8.895, 5.773], [9.892, 2.294, 10.22], [9.265, 7.28, 11.074], [1.92, 6.02, 6.578], [4.563, 8.34, 8.211], [8.306, 2.822, 12.312], [1.916, 9.595, 5.329], [4.878, 4.789, 10.226], [0.292, 7.362, 5.204], [4.518, 8.113, 11.433], [6.812, 2.672, 11.717], [8.717, 0.44, 5.905], [3.476, 9.358, 5.779], [0.119, 4.393, 5.622], [10.071, 3.192, 6.616], [9.771, 3.209, 11.597], [9.642, 1.796, 5.903], [0.574, 0.648, 8.404], [3.032, 8.525, 11.956], [4.468, 8.284, 9.822], [3.132, 3.034, 12.327], [8.234, 5.179, 7.517], [6.463, 1.108, 11.975], [5.866, 0.78, 7.406], [6.577, 5.806, 23.3], [6.844, 0.374, 21.275], [4.828, 6.92, 23.009], [6.587, 7.338, 18.637], [6.576, 4.433, 24.772], [4.808, 3.909, 20.855], [1.33, 3.142, 24.4], [8.266, 6.306, 19.274], [3.079, 4.433, 24.771], [6.632, 8.389, 20.461], [8.328, 8.393, 24.396], [1.444, 9.501, 20.639], [1.331, 9.648, 22.813], [4.879, 1.407, 14.207], [8.182, 4.697, 20.632], [6.781, 3.031, 20.801], [3.077, 5.806, 23.298], [3.078, 9.683, 24.772], [10.078, 0.56, 23.296], [10.078, 4.436, 24.773], [3.078, 1.992, 24.827], [6.578, 7.242, 24.825], [3.067, 6.738, 19.58], [1.33, 4.397, 22.816], [7.912, 0.115, 17.263], [9.973, 5.618, 21.112], [8.515, 3.28, 18.877], [4.882, 3.81, 18.765], [4.583, 3.862, 16.221], [8.326, 4.398, 22.817], [8.328, 3.142, 24.4], [1.413, 5.379, 19.557], [10.078, 1.994, 24.824], [3.077, 7.242, 24.823], [4.828, 1.671, 23.01], [10.078, 7.245, 24.824], [9.726, 0.923, 17.078], [9.726, 3.067, 21.093], [4.632, 0.069, 16.651], [8.326, 9.647, 22.812], [9.889, 7.762, 17.455], [1.558, 0.042, 16.076], [3.018, 0.214, 21.213], [7.194, 8.75, 17.503], [8.328, 6.922, 23.009], [8.628, 6.265, 15.16], [6.425, 5.523, 21.142], [4.846, 1.791, 17.944], [4.643, 7.985, 18.972], [3.571, 5.58, 21.099], [8.327, 1.741, 20.536], [6.578, 0.557, 23.3], [3.004, 3.038, 20.782], [3.086, 8.294, 20.956], [10.077, 9.686, 24.766], [1.329, 8.392, 24.396], [4.828, 9.644, 22.815], [1.33, 1.674, 23.009], [8.366, 9.314, 20.811], [1.14, 3.723, 20.648], [4.829, 4.395, 22.814], [6.579, 1.992, 24.826], [6.579, 9.683, 24.771], [4.828, 8.39, 24.398], [3.444, 5.869, 17.723], [8.328, 1.673, 23.008], [3.078, 0.557, 23.3], [10.352, 6.706, 19.249], [1.328, 6.922, 23.008], [4.753, 9.531, 20.645], [10.077, 5.808, 23.3], [4.829, 3.141, 24.398], [9.906, 0.353, 21.226], [2.872, 1.893, 17.554], [6.009, 5.811, 17.392], [9.775, 3.427, 17.461], [2.266, 3.888, 14.384], [6.708, 1.649, 17.324], [8.327, 0.123, 19.241], [10.106, 5.147, 17.581], [1.543, 7.926, 19.021], [1.061, 6.644, 15.309], [2.962, 8.303, 16.39], [1.237, 1.142, 17.433], [1.296, 0.066, 18.893], [4.693, 9.007, 14.442], [8.711, 3.231, 16.041], [9.943, 7.315, 15.697], [0.57, 2.697, 18.809], [9.802, 8.845, 14.845], [7.276, 10.49, 15.187], [0.726, 2.762, 16.316], [6.842, 4.445, 15.018], [4.902, 0.519, 19.356], [5.429, 10.494, 15.034], [9.806, 0.896, 14.216]]}, "structure_after_r2SCAN": {"cell_angstrom": [10.5, 10.5, 30.0], "elements": "O O Si O O O O O O Si Si Si Si O O Si O Si O O O Si Si O O Si O O Si O O O O Si O Si Si O O Si O O O O O O O O Si O O O Si O O O O Si Si Si Si O Si Si O O O O O Si O O Hf O O Hf O Hf Hf O O O Hf Hf O O Hf O Hf O Hf O O O Hf O Hf O O O O O Hf O O O O O O O O O O O O O O O O Hf O O Hf Hf O O O Hf O O Hf Hf O O O Hf O O Hf Hf O Hf Hf Hf O O O W Ba O O O O O Ba W O O O W O O O O Ba O W Ba", "tags": "110010010100100011101110111010101001111001101001011001010110000100111010212121212121211122222212111112212222111211112111111211222211222212212122111111111111111111111111", "positions_angstrom": [[0.197, 2.781, 12.726], [4.743, 6.566, 11.982], [0.344, 5.976, 6.1], [9.718, 9.804, 5.289], [4.261, 2.083, 10.172], [4.152, 6.838, 7.787], [7.251, 0.693, 5.173], [9.553, 4.708, 11.064], [0.529, 8.757, 7.408], [6.786, 10.146, 11.286], [0.458, 9.596, 8.78], [3.5, 6.407, 6.36], [5.586, 5.267, 11.492], [6.832, 5.11, 6.65], [0.654, 3.058, 7.832], [5.507, 4.121, 6.519], [8.278, 9.68, 11.817], [9.497, 8.826, 11.139], [8.06, 5.684, 9.05], [6.113, 8.684, 7.793], [1.839, 2.581, 10.002], [5.148, 3.282, 9.567], [8.514, 5.85, 10.603], [4.323, 5.068, 5.903], [0.38, 9.254, 11.941], [1.9, 9.515, 11.29], [9.652, 7.594, 20.452], [5.189, 3.599, 8.027], [0.588, 2.114, 9.141], [5.562, 2.706, 5.647], [7.1, 5.81, 11.384], [8.28, 10.356, 7.376], [6.839, 10.293, 9.68], [6.818, 10.139, 8.06], [4.544, 0.043, 5.257], [2.895, 2.077, 11.141], [4.256, 4.195, 17.322], [5.736, 9.052, 11.876], [9.606, 9.304, 9.604], [5.759, 1.071, 5.81], [3.595, 9.379, 7.407], [5.845, 3.851, 12.386], [6.674, 2.943, 10.082], [9.48, 6.137, 7.03], [2.377, 0.529, 11.44], [8.721, 3.647, 7.381], [3.735, 7.748, 5.398], [1.692, 9.13, 9.724], [0.486, 8.895, 5.773], [9.823, 2.261, 10.169], [9.206, 7.247, 11.07], [1.92, 6.02, 6.578], [4.563, 8.34, 8.211], [8.236, 2.798, 12.252], [1.916, 9.595, 5.329], [4.794, 4.741, 10.207], [0.292, 7.362, 5.204], [4.486, 8.089, 11.427], [6.754, 2.632, 11.665], [8.717, 0.44, 5.905], [3.476, 9.358, 5.779], [0.119, 4.393, 5.622], [10.071, 3.192, 6.616], [9.703, 3.154, 11.561], [9.642, 1.796, 5.903], [0.574, 0.648, 8.404], [3.011, 8.531, 11.945], [4.467, 8.308, 9.82], [3.074, 2.958, 12.418], [8.234, 5.179, 7.517], [6.431, 1.076, 11.963], [5.866, 0.78, 7.406], [6.088, 5.11, 23.12], [6.365, -0.319, 21.061], [4.339, 6.223, 22.829], [6.133, 6.75, 18.441], [6.086, 3.737, 24.592], [4.304, 3.212, 20.694], [0.84, 2.446, 24.22], [7.794, 5.695, 19.135], [2.59, 3.737, 24.591], [6.159, 7.732, 20.255], [7.839, 7.696, 24.216], [0.988, 8.822, 20.46], [0.841, 8.952, 22.633], [4.393, 0.44, 13.573], [7.683, 4.013, 20.454], [6.295, 2.336, 20.559], [2.588, 5.11, 23.117], [2.588, 8.987, 24.592], [9.589, -0.137, 23.116], [9.589, 3.74, 24.593], [2.589, 1.296, 24.646], [6.089, 6.546, 24.645], [2.595, 6.057, 19.38], [0.84, 3.701, 22.636], [7.575, -0.567, 17.04], [9.517, 4.88, 20.924], [8.069, 2.7, 18.65], [4.439, 3.16, 18.607], [4.263, 3.197, 16.064], [7.837, 3.701, 22.637], [7.839, 2.446, 24.219], [0.945, 4.746, 19.389], [9.589, 1.298, 24.644], [2.588, 6.546, 24.642], [4.339, 0.975, 22.829], [9.589, 6.549, 24.644], [9.315, 0.48, 16.993], [9.203, 2.351, 20.877], [4.187, -0.265, 16.242], [7.837, 8.951, 22.632], [9.341, 7.264, 17.409], [1.143, -0.451, 15.942], [2.547, -0.467, 21.033], [6.633, 8.124, 17.191], [7.838, 6.226, 22.828], [8.339, 5.95, 14.927], [5.944, 4.828, 20.98], [4.457, 1.154, 17.746], [4.169, 7.331, 18.757], [3.121, 4.916, 20.894], [7.824, 1.028, 20.258], [6.088, -0.14, 23.119], [2.483, 2.396, 20.621], [2.625, 7.61, 20.757], [9.588, 8.989, 24.585], [0.84, 7.696, 24.216], [4.338, 8.948, 22.635], [0.84, 0.978, 22.829], [7.927, 8.598, 20.65], [0.614, 3.091, 20.489], [4.34, 3.699, 22.634], [6.09, 1.296, 24.645], [6.089, 8.987, 24.591], [4.339, 7.694, 24.218], [2.986, 5.174, 17.5], [7.838, 0.977, 22.828], [2.588, -0.139, 23.12], [9.882, 6.054, 19.1], [0.838, 6.226, 22.827], [4.285, 8.863, 20.448], [9.588, 5.112, 23.12], [4.34, 2.445, 24.218], [9.394, -0.336, 21.04], [2.441, 1.379, 17.473], [5.569, 5.172, 17.272], [9.322, 2.837, 17.253], [1.932, 3.688, 14.456], [6.38, 0.904, 17.408], [7.93, -0.677, 19.027], [9.644, 4.568, 17.391], [1.076, 7.28, 18.827], [0.675, 6.515, 15.256], [2.672, 7.911, 16.417], [0.831, 0.611, 17.33], [0.873, -0.543, 18.725], [4.526, 8.193, 14.441], [8.274, 2.681, 15.798], [9.513, 7.059, 15.629], [0.126, 2.149, 18.618], [9.228, 8.669, 14.971], [6.876, 10.155, 14.977], [0.321, 2.237, 16.127], [6.516, 4.2, 14.972], [4.342, -0.213, 19.076], [5.075, 9.854, 14.71], [9.531, 0.725, 14.165]]}, "run_times": ["melt and quench of 2 cells with the learned potential PET-MAD, 64 runs (168 atoms): 2,217 to 6,016 s each on 4 vCPUs (AMD EPYC, Intel Xeon).", "r²SCAN relaxation, 128 runs (168 atoms): 144 to 1,282 s each on 16 vCPUs (AMD EPYC, Intel Xeon).", "HSE06 single point, 4 runs (168 atoms): 447 to 1,241 s each on 16 vCPUs (AMD EPYC, Intel Xeon)."]}